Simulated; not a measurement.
{"formula": "PdSn2", "space_group": "I4_1/acd", "property": "relaxed structure and ground state", "method": {"name": "LDA", "program": "dft", "in_general": "The crystal is relaxed with density functional theory in a plane-wave PAW code, using LDA, the local density approximation, with spin. DFT starts from a learned potential's guess (PET-MAD or PET-OMat) where that lies near the starting structure, and from the starting structure too where the guess goes far. A few collinear magnetic orders are tried wherever a moment survives, and the relaxation keeps the starting symmetry unless such an order lowers it. All this is at 0 K, for perfectly ordered crystals, without zero-point energy, spin–orbit coupling, a Hubbard U or long-range dispersion forces.", "caveats": ["Its PAW files were made for PBE, and in tests two programs' LDA formation energies typically differed by 0.01 eV per atom, and by 0.02 in oxides."]}, "values": {"volume_Å3_per_atom": 20.82, "density_g_per_cm3": 9.14, "formation_energy_eV_per_atom": -0.428, "band_gap_eV": 0.0, "magnetic_order": "none"}, "structure": {"origin_choice": 2, "cell": {"a": 6.43, "c": 24.179}, "sites": [["Pd", "16d", 0, 0.25, 0.3167], ["Sn", "16e", 0.2477, 0, 0.25], ["Sn", "16f", 0.1586, 0.4086, 0.125]], "relaxed_in": "LDA", "starting_structure": "a measured one from the Crystallography Open Database", "before_relaxation": {"space_group": "I4_1/acd", "origin_choice": 2, "cell": {"a": 6.491, "c": 24.353}, "sites": [["Pd", "16d", 0, 0.25, 0.3167], ["Sn", "16e", 0.2474, 0, 0.25], ["Sn", "16f", 0.1578, 0.4078, 0.125]]}}, "measured": ["Measured at an unlisted temperature: a = 6.491 Å and c = 24.353 Å (Solid State Sciences 6, 147, 2004; COD 1536200). The relaxed volume is 2.6% smaller. In the measured cell, the relaxed fractional coordinates put every atom within 0.01 Å of its measured place."], "notes_on_the_results": {"notes": ["Relaxed PdSn₂: space group I4_1/acd, 24 atoms in the primitive cell, 20.82 Å³ per atom, 9.14 g/cm³", "Neighbours: Pd has 8 Sn (2 at 2.78 and 6 at 2.80 Å) and 1 Pd at 2.82 Å. Sn1 has 4 Pd (2 at 2.78 and 2 at 2.80 Å) and 6 Sn (2 at 3.14 and 4 at 3.21 Å). Sn2 has 4 Pd at 2.80 Å and 3 Sn (1 at 2.88 and 2 at 3.14 Å).", "Formation energy: −0.428 eV per atom, from fcc Pd (space group Fm-3m) and white Sn (space group I4_1/amd; LDA puts this form 18 meV per atom lower than grey Sn).", "Magnetism: no moments. No lower state came from starting with parallel spins.", "Band gap (LDA): none, so it is a metal. The density of states at the Fermi level, averaged over about 0.1 eV, is 0.36 per eV per atom."]}, "run_times": {"this_calculation": ["The learned potential PET-MAD, first guess at the structure, which DFT may not use (24 atoms): 11 s on 4 vCPUs (AMD EPYC).", "LDA single point, 4 runs (24 atoms): from 18 s (64 k-points, light settings) to 28 s (64 k-points, spin-polarised, light settings) on 4 vCPUs (AMD EPYC), summing to 97 s.", "LDA single point (24 atoms, 243 k-points): 11 s on 16 vCPUs (AMD EPYC).", "LDA relaxation (24 atoms, 72 k-points, 5 steps): 18 s on 16 vCPUs (AMD EPYC).", "LDA single point with band energies (24 atoms, 100 k-points, bands at 54 k-points): 16 s on 16 vCPUs (AMD EPYC).", "Together these used 19 vCPU-minutes."]}}